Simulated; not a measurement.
{"material": "NiAsSe", "space_group": "P2_13 (198)", "method": "Plane-wave PAW DFT in our DFT code, on a perfect, fully ordered crystal, which may really be disordered, or stable only at another pressure or temperature. The main method, r²SCAN, relaxed it at 0 K within its space group, and searched its primitive cell for a lower electronic or magnetic state. Its Fermi surface is in r²SCAN, PBEsol, LAK (the meta-GGA of Lebeda, Aschebrock and Kümmel), HSE06 and r²SCAN with spin–orbit coupling, all from that structure and any moments, with no further search. Spin–orbit coupling is left out unless it's named. The interpolated bands were cut into sheets at a row of energies, for a thermal mean at 295 K, and Chambers's formula was summed over the electrons' semiclassical orbits on them, without magnetic breakdown. Except in any section on phonons, the scattering isn't calculated. Every state is assumed to have either the same mean free path λ or the same relaxation time, whose size then cancels from the weak-field Hall coefficient. In r²SCAN with spin–orbit coupling the sheets are the program's coarser ones, since the run with the usual ones failed. The Hall tensors for assumed scattering in r²SCAN with spin–orbit coupling, at 295 K, and any bands' parts of them, come instead from further runs, in which our own code summed the weak-field limit of Chambers's formula over the sheets' triangles, with no orbits. Those sheets were cut at the usual accuracy, though in r²SCAN with spin–orbit coupling without the program's optional refinement.", "definitions": "The Hall tensor R is that of E = (R B) × J, and is negative for electrons. Its mean is a third of its trace. The Hall density is 1/|eR|, from that mean, and counts the carriers only for a single round pocket. ρλ is the resistivity times an equal path, and its mean is that of the mean conductivity. The Hall mobility is the size of the mean R over the mean resistivity, so in an anisotropic metal it mixes directions. It's left out where the anisotropy is extreme, or puts it above the mobility for every choice of axes. The ballistic conductance is per area of the named plane. x lies along a, y in the plane of a and b, and z at right angles to both.", "tests": "Our tests, as shares of a Hall tensor's largest component (or of 0.5e-10 m³/C, if that is more), for assumed scattering: in the main method, finer meshes and sheets moved about 4,000 metals' tensors at 0 K by a median 0.3%, about one in 100 by over 10%, and the worst by 56%. Our own sum over the triangles stands in for the orbits where the usual sheets failed, where ρλ differs over tenfold between directions, or where the tensors at 0 and 295 K lie very far apart. In PBEsol, VASP with BoltzTraP2 repeated 131 cells of up to 8 atoms within a median 2.5% for equal paths and 5% for equal times, though a tenth were over about 20% off, and the worst 73%. The finer settings moved the mean transverse magnetoresistance at 100 T nm by a median 0.3% of itself and up to 20%, where it's over 0.001%. HSE06's k-mesh is twice as coarse as the others', and neither it nor the phonons' meshes were tested.", "lab_check": "Our Hall coefficients missed their lab check, which was fixed beforehand for equal paths. In 15 nonmagnetic compounds at room temperature, two of them silicides and none an aluminide, the main method's differed from the measured ones by a median 59%, with one sign wrong, and 5 of 14 elements' signs were wrong too. For equal times the compounds' differed by 57%, with no sign wrong. With the phonons' own scattering they differed by 39%, with no sign wrong, in the 14 that gave a value. Most of the measurements are of films or were read off figures, and three doubtful ones were left out. Other studies of three of our worst misses, which we looked for only afterwards, differ from those used by up to tenfold and lie nearer to ours, so these figures may overstate our errors up to twofold.", "series": ["Crystals in P2_13 with 4 Ni, 4 Se and 4 X in the primitive cell: Hall coefficients"], "doubts": ["Some of these results are doubtful; see the notes after them."], "with_the_phonons'_scattering": "Its phonons weren't calculated, so its stability is unchecked too.", "Hall_coefficient_at_295_K_for_assumed_scattering_1e-10_m3_C": {"r²SCAN": {"equal_mean_free_paths": 0.964, "equal_relaxation_times": -2.24}, "PBEsol": {"equal_mean_free_paths": 0.969, "equal_relaxation_times": -1.74}, "LAK": {"equal_mean_free_paths": 1.03, "equal_relaxation_times": -2.51}, "HSE06": {"equal_mean_free_paths": 1.18, "equal_relaxation_times": -1.95}, "r²SCAN with spin–orbit coupling": {"equal_mean_free_paths": 0.928, "equal_relaxation_times": -2.33}}, "its_mean_for_equal_paths": {"sign": "All 5 methods with a value have it positive, though they share that assumption.", "range_across_methods_1e-10_m3_C": 0.252, "as_percent_of_their_mean_size": 25.0, "equal_times_give_the_opposite_sign_in": ["r²SCAN", "PBEsol", "LAK", "HSE06", "r²SCAN with spin–orbit coupling"]}, "by_band_in_r²SCAN_for_equal_paths": {"about": "The bands near the Fermi level, upwards in energy, but for those with next to no part. Two that a screw axis sticks together on a face of the zone count as one.", "bands": [{"percent_of_the_conductivity": 63.0, "part_of_the_mean_Hall_coefficient_1e-10_m3_C": 4.1}, {"percent_of_the_conductivity": 37.0, "part_of_the_mean_Hall_coefficient_1e-10_m3_C": -3.13}]}, "magnetoresistance": {"about": "The rise of the resistivity in a field, in % and to no finer than 0.001, for equal paths. It depends only on the field times the path. A mean is over fields and currents along x, y and z. These values have no lab check.", "transverse_mean": {"r²SCAN": {"100 T nm": 1.1, "1000 T nm": 40.0}, "PBEsol": {"100 T nm": 1.2, "1000 T nm": 41.0}, "LAK": {"100 T nm": 1.0, "1000 T nm": 39.0}, "HSE06": {"100 T nm": 1.0, "1000 T nm": 40.0}, "r²SCAN with spin–orbit coupling": {"100 T nm": 1.8, "1000 T nm": 47.0}}, "longitudinal_mean": {"r²SCAN": {"100 T nm": 0.6, "1000 T nm": 23.0}, "PBEsol": {"100 T nm": 0.61, "1000 T nm": 22.0}, "LAK": {"100 T nm": 0.61, "1000 T nm": 24.0}, "HSE06": {"100 T nm": 0.66, "1000 T nm": 27.0}, "r²SCAN with spin–orbit coupling": {"100 T nm": 0.6, "1000 T nm": 18.0}}}, "Fermi_surface": {"r²SCAN": {"rho_lambda_1e-16_ohm_m2": 16.3, "mean_speed_1e5_m_s": 4.16, "ballistic_conductance_1e15_S_m2": {"(001)": 0.489, "(110)": 0.443, "(111)": 0.452}}, "PBEsol": {"rho_lambda_1e-16_ohm_m2": 15.9, "mean_speed_1e5_m_s": 4.21, "ballistic_conductance_1e15_S_m2": {"(001)": 0.497, "(110)": 0.453, "(111)": 0.461}}, "LAK": {"rho_lambda_1e-16_ohm_m2": 16.5, "mean_speed_1e5_m_s": 4.02, "ballistic_conductance_1e15_S_m2": {"(001)": 0.481, "(110)": 0.435, "(111)": 0.444}}, "HSE06": {"rho_lambda_1e-16_ohm_m2": 16.7, "mean_speed_1e5_m_s": 5.07, "ballistic_conductance_1e15_S_m2": {"(001)": 0.477, "(110)": 0.432, "(111)": 0.441}}, "r²SCAN with spin–orbit coupling": {"rho_lambda_1e-16_ohm_m2": 16.4, "mean_speed_1e5_m_s": 4.11, "ballistic_conductance_1e15_S_m2": {"(001)": 0.484, "(110)": 0.44, "(111)": 0.449}}}, "at_0_K": {"Hall_coefficient_1e-10_m3_C": {"r²SCAN": {"equal_mean_free_paths": 0.824, "equal_relaxation_times": -2.12}}, "largest_change_of_a_component_with_finer_meshes_and_sheets_in_r²SCAN": {"equal_mean_free_paths": {"1e-10_m3_C": 0.005, "percent_of_the_largest_component": 0.6}, "equal_relaxation_times": {"1e-10_m3_C": 0.008, "percent_of_the_largest_component": 0.4}}}, "copper_calculated_likewise": {"Hall_coefficient_at_295_K_1e-10_m3_C": {"with_the_phonons'_scattering": {"r²SCAN": -0.399, "PBEsol": -0.389, "RPBE": -0.477}, "equal_mean_free_paths": {"r²SCAN": -0.357, "PBEsol": -0.358, "LAK": -0.35, "HSE06": -0.375}, "equal_relaxation_times": {"r²SCAN": -0.452, "PBEsol": -0.453, "LAK": -0.444, "HSE06": -0.472}}, "transverse_magnetoresistance_at_100_T_nm_percent": {"r²SCAN": 0.027, "PBEsol": 0.027, "LAK": 0.027, "HSE06": 0.028}}, "structure_in_r²SCAN": {"conventional_cell": {"lengths_A": [5.8433, 5.8433, 5.8433], "angles_deg": [90.0, 90.0, 90.0]}, "primitive_vectors_A": [[5.8433, 0.0, 0.0], [0.0, 5.8433, 0.0], [0.0, 0.0, 5.8433]], "fractional_sites": [["Ni", 0.0042, 0.0042, 0.0042], ["Ni", 0.4958, 0.9958, 0.5042], ["Ni", 0.9958, 0.5042, 0.4958], ["Ni", 0.5042, 0.4958, 0.9958], ["As", 0.6218, 0.6218, 0.6218], ["As", 0.8782, 0.3782, 0.1218], ["As", 0.3782, 0.1218, 0.8782], ["As", 0.1218, 0.8782, 0.3782], ["Se", 0.3794, 0.3794, 0.3794], ["Se", 0.1206, 0.6206, 0.8794], ["Se", 0.6206, 0.8794, 0.1206], ["Se", 0.8794, 0.1206, 0.6206]]}, "notes_on_the_results": {"doubts": ["In HSE06 the program warned of a possible lower state, with a gap or unpaired spins, though true metals can get that warning too. None was searched for.", "The mean Hall coefficient's sign depends on the scattering: r²SCAN's for equal paths is the opposite of that for equal times, and so may be wrong.", "In r²SCAN its bands' parts of the mean Hall coefficient for equal paths nearly cancel, so unequal scattering could change even its sign."]}, "run_times": ["r²SCAN relaxation of the crystal, with a search for lower electronic states, in our DFT code (12 atoms): 144 s on 32 vCPUs (Intel Xeon).", "r²SCAN Fermi sheets at 295 K, with their orbits in a magnetic field, in our DFT code (12 atoms): 75 s on 16 vCPUs (AMD EPYC).", "r²SCAN Fermi sheets at 0 K, with their orbits in a magnetic field, in our DFT code, 2 runs (12 atoms): 46 to 122 s each on 16 vCPUs (Intel Xeon).", "PBEsol Fermi sheets at 295 K, with their orbits in a magnetic field, in our DFT code (12 atoms): 96 s on 16 vCPUs (Intel Xeon).", "LAK Fermi sheets at 295 K, with their orbits in a magnetic field, in our DFT code (12 atoms): 49 s on 16 vCPUs (Intel Xeon).", "HSE06 Fermi sheets at 295 K, with their orbits in a magnetic field, in our DFT code (12 atoms): 205 s on 16 vCPUs (Intel Xeon).", "r²SCAN with spin–orbit coupling Fermi sheets at 295 K, with their orbits in a magnetic field, in our DFT code, in which at least one calculation stopped for want of memory: 277 s on 16 vCPUs (Intel Xeon).", "r²SCAN with spin–orbit coupling Fermi sheets at 295 K, with their orbits in a magnetic field, in our DFT code (12 atoms): 65 s on 16 vCPUs (AMD EPYC).", "r²SCAN with spin–orbit coupling Fermi sheets at 295 K, for the sum over their triangles, in our DFT code (12 atoms): 73 s on 16 vCPUs (AMD EPYC)."]}